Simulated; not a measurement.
{"formula": "Co2CrIn", "space_group": "Fm-3m", "property": "plasma frequency and Fermi velocity", "method": {"name": "r²SCAN", "program": "The DFT code and BoltzTraP2 26.3.1", "known_error": "In our tests on 28 metals, its plasma frequencies missed the measured ones by 13% in the median and were mostly too high, most of all in the magnets Fe and FeSn, at 1.7 and 2.6 times the measured."}, "notes": ["BoltzTraP2 interpolated the bands from 512 irreducible k-points. The sums over the Fermi surface are at 300 K, without spin–orbit coupling, averaged over magnetic domains. The plasma frequency is Drude's, unscreened. All electrons are taken to have one mean free path λ, which isn't calculated. Correlations that make electrons heavier are left out.", "These are the figures of the magnetic order that is given, and can change much with that order.", "The remaining notes are on the crystal's structure and ground state.", "r²SCAN puts the magnetic metals Cr, Fe and Co too low in energy beside many of their compounds, so one that has been made can seem unstable, most of all where that element is among its competing phases.", "r²SCAN can give a metal moments that are too large, or that the real one lacks, and can choose the wrong order."], "caution": "The crystal's structure or ground state is in some doubt; see the notes after the results.", "structure": {"cell": {"a": 6.023}, "sites": [["Co", "8c", 0.25, 0.25, 0.25], ["Cr", "4a", 0, 0, 0], ["In", "4b", 0.5, 0.5, 0.5]], "relaxed_in": "r²SCAN", "starting_structure": "a calculated one from the Materials Project"}, "values": {"plasma_frequency_eV": 2.81, "rms_fermi_velocity_1e5_m_per_s": 2.12, "resistivity_times_mean_free_path_1e-16_ohm_m2": 15.9}, "ground_state": {"method": "r²SCAN", "program": "dft", "energy_above_hull_meV_per_atom": 209, "magnetic_order": "antiferromagnetic"}, "notes_on_the_results": {"notes": ["The remaining notes are on the crystal's structure and ground state.", "In its magnetic order, a distortion strains the crystal by up to 1.0% and shifts atoms by up to 0.04 Å, which is averaged out in the structure that is given."]}, "run_times": {"this_property": ["r²SCAN single point with band energies, 5 runs (8 atoms, 2,048 k-points, spin-polarised): from 15 s (bands at 98 k-points) to 23 s (bands at 320 k-points) on 16 vCPUs (AMD EPYC), summing to 97 s.", "BoltzTraP2, band interpolation and Boltzmann transport, 3 runs (8 atoms, 14 bands): from 5 s (512 irreducible k-points) to 7 s (213 irreducible k-points) on 4 vCPUs, summing to 18 s.", "Together these used 27 vCPU-minutes."]}}